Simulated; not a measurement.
{"formula": "Ru2HfSn", "space_group": "Fm-3m", "property": "relaxed structure and ground state", "method": {"name": "PBEsol", "program": "VASP 6.6.1", "in_general": "The crystal is relaxed with density functional theory in VASP, a plane-wave PAW code, using PBEsol, a GGA functional, with spin. DFT starts from a learned potential's guess (PET-MAD or PET-OMat) where that lies near the starting structure, and from the starting structure too where the guess goes far. A few collinear magnetic orders are tried wherever a moment survives, and the relaxation keeps the starting symmetry unless such an order lowers it. All this is at 0 K, for perfectly ordered crystals, without zero-point energy, spin–orbit coupling, a Hubbard U or long-range dispersion forces. VASP gives the energies, forces and stresses, and our own optimiser moves the atoms and the cell, with the stress corrected for the finite cutoff."}, "values": {"volume_Å3_per_atom": 16.15, "density_g_per_cm3": 12.84, "formation_energy_eV_per_atom": -0.623, "band_gap_eV": 0.0, "magnetic_order": "none"}, "structure": {"cell": {"a": 6.369}, "sites": [["Ru", "8c", 0.25, 0.25, 0.25], ["Hf", "4a", 0, 0, 0], ["Sn", "4b", 0.5, 0.5, 0.5]], "relaxed_in": "PBEsol", "starting_structure": "a calculated one from the Materials Project", "before_relaxation": {"space_group": "Fm-3m", "cell": {"a": 6.402}, "sites": [["Ru", "8c", 0.25, 0.25, 0.25], ["Hf", "4a", 0, 0, 0], ["Sn", "4b", 0.5, 0.5, 0.5]]}}, "notes_on_the_results": {"notes": ["Relaxed Ru₂HfSn: space group Fm-3m, 4 atoms in the primitive cell, 16.15 Å³ per atom, 12.84 g/cm³", "Neighbours: Ru has 4 Sn at 2.76 Å, 4 Hf at 2.76 Å and 6 Ru at 3.18 Å. Hf has 8 Ru at 2.76 Å and 6 Sn at 3.18 Å. Sn has 8 Ru at 2.76 Å and 6 Hf at 3.18 Å.", "Formation energy: −0.623 eV per atom, from hcp Ru (space group P6_3/mmc), hcp Hf (space group P6_3/mmc) and white Sn (space group I4_1/amd; PBEsol puts this form 30 meV per atom lower than grey Sn).", "Magnetism: no moments. No lower state came from starting with parallel spins.", "Band gap (PBEsol): none, as the valence and conduction bands overlap, by at least 0.25 eV. The density of states at the Fermi level, averaged over about 0.1 eV, is 0.06 per eV per atom."]}, "run_times": {"this_calculation": ["The learned potential PET-MAD, first guess at the structure, which DFT may not use (4 atoms): 13 s on 4 vCPUs (AMD EPYC).", "VASP, PBEsol single point, 3 runs (4 atoms, light settings): from 13 s (7×7×7 k-mesh) to 26 s (7×7×7 k-mesh, spin-polarised) on 16 vCPUs (AMD EPYC), summing to 53 s.", "The learned potential PET-OMat, finite-difference Hessian to precondition DFT's relaxation, 2 runs (4 atoms): 10 to 11 s each on 4 vCPUs (AMD EPYC).", "VASP, PBEsol relaxation, 2 runs (4 atoms, 3 steps): 50 s (7×7×7 k-mesh) and 74 s (12×12×12 k-mesh) on 16 vCPUs.", "VASP, PBEsol single point with band energies (4 atoms, 9×9×9 k-mesh, bands at 259 k-points): 54 s on 16 vCPUs (AMD EPYC).", "Together these used 64 vCPU-minutes."]}}